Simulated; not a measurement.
{"reaction": "GeHBr3 → GeBr3 + H", "what": "Loss of H from tribromogermane as a radical, in the gas", "about": "Each species is calculated as one uncharged molecule in vacuum, in its lowest form found, whatever its form in a real solid, liquid or vapour. Molecules are chosen to fill series, and some have never been made.", "series": ["Loss of H from MHBr3 as a radical, in the gas", "Loss of H from GeHZ3 as a radical, in the gas", "Loss of H from GeHₙBr₄₋ₙ as a radical, in the gas"], "method": {"program": "The DFT code, in Gaussian basis sets, with all electrons and scalar relativity (X2C).", "structures": "Shapes, conformers and spins were searched with the learned potential OrbMol-v2. The lowest few of each spin were then relaxed in PBE0-D3(BJ), which also gave the harmonic vibrations. That used x2c-TZVPPall on C and H, and the energies' basis on other atoms.", "energies": "Single points on those structures, each with a search for lower electronic states, in x2c-TZVPPall (quadruple zeta from K on) with added diffuse functions, and with no counterpoise correction. Open shells are unrestricted, and so is a singlet where that lowers it. Each species has the spin that is lowest in ωB97M-V, which is the main method. ωB97M(2) is a double hybrid.", "CCSD(T)": "On restricted Hartree–Fock orbitals, in x2c-TZVPPall, plus MP2's change on going to x2c-QZVPPall with added diffuse functions. Hf to Hg instead have cc-pwCVTZ-PP and cc-pwCVQZ-PP, with core potentials. The valence is correlated, with any shells just under it, and the rest is frozen. It isn't extrapolated to a complete basis.", "thermal_terms": "An ideal gas at 1 bar, of rigid rotors with PBE0-D3(BJ)'s unscaled harmonic vibrations. The entropy of modes under about 100 cm⁻¹ is damped by Grimme's formula. Only one conformer counts, so entropies and free energies of floppy molecules are rough. All the methods share these terms, and the spin–orbit shift.", "charges_and_bond_orders": "Intrinsic charges and spin populations come from the DFT code's own form of intrinsic atomic orbitals, and bond orders are Wiberg–Mayer indices in similar orbitals.", "spin_orbit_coupling": "Only degenerate radicals' first-order lowering is counted, from their PBE0 orbitals, or for a free atom from the DFT code's built-in PBE atom."}, "check_against_measurements": "On 36 measured main-group bond enthalpies (nearly all to H, halogens or alkyls, and none of them to Ga or In), ωB97M-V is off by a mean of 10 kJ/mol (3.1%), and passes the marks that were set beforehand. Its changes between like molecules are 18% off, and 40 of the 40 clear ones have the right sign. The other methods' mean errors are PBE0-D3(BJ) 4.7% on 39, r²SCAN-D4 5.4% on 39, ωB97M(2) 3.3%, CCSD(T) 3.3% on 38. Cases that the two ωB97M functionals were probably fitted to don't count for those.", "check_of_the_search": "Of 139 random reactions that were searched again, with 2.5 times the effort and other random starts, 0 of 263 species and 2 of 32 saddles came out over 4 kJ/mol lower. The largest fall in a barrier was 41 kJ/mol (13%). The reaction enthalpies moved by a mean of 0.1 kJ/mol (0.04%). That leaves out 1 whose repeat hadn't ended.", "products_less_reactants": {"enthalpy_at_298_K_kJ_per_mol": {"ωB97M-V": 310.8, "PBE0-D3(BJ)": 297.6, "r²SCAN-D4": 296.2, "ωB97M(2)": 319.3, "CCSD(T)": 322.5}, "agreement": "The 5 values agree on its sign. They span 26 kJ/mol, or 8% of ωB97M-V's.", "its_parts_kJ_per_mol": {"ωB97M-V electronic energy": 326.7, "spin–orbit shift": 0.0, "PBE0-D3(BJ) zero-point energy": -21.8, "heating to 298 K": 6.0}, "PBE0-D3(BJ)_entropy_at_298_K_J_per_mol_K": 121, "ωB97M-V_Gibbs_energy_at_1_bar_kJ_per_mol": {"298 K": 275, "500 K": 250, "700 K": 225}, "D3(BJ)_dispersion's_part_of_PBE0's_value_kJ_per_mol": 1.9}, "the_broken_bond_in_PBE0-D3(BJ)": {"ligand": "H", "distances_Å": {"Ge–H": 1.52}, "bond_order": 0.87, "relaxed_force_constant_N_per_m": 279, "ligand's_intrinsic_charge_e": -0.06, "ligand's_Bader_charge_e": -0.26, "electronic_energy_to_part_the_unrelaxed_fragments_kJ_per_mol": 314, "their_relaxation_afterwards_kJ_per_mol": {"the rest": -2, "the ligand": 0}}, "ceilings_on_the_rate": {"method": "A rough ceiling, as no path was searched: the equilibrium constant, times the rate at which the two products would rejoin if every collision of hard spheres 5 Å across did so, and at most kT/h. A barrier to rejoining, a change of spin or the need to line up makes the real rate lower, perhaps by powers of ten. It's the forward rate alone, in the high-pressure limit, so a small molecule at a reactor's pressure can be far slower, and a surface far faster. The rates aren't checked against measurements, and an error of 10 kJ/mol changes one 8-fold at 300 °C. The methods share their entropies, whose error can be tenfold too, and isn't in the spread.", "200 °C": {"log10_of_the_rate_per_s": {"ωB97M-V": -17.4, "PBE0-D3(BJ)": -15.9, "r²SCAN-D4": -15.8, "ωB97M(2)": -18.3, "CCSD(T)": -18.7}, "spread_across_methods_in_powers_of_ten": 2.9, "in_ωB97M-V": {"set_by": "the products' parting", "ΔH_kJ_per_mol": 313, "log10_of_the_prefactor_of_exp(−ΔH/RT)_per_s": 17.1}}, "300 °C": {"log10_of_the_rate_per_s": {"ωB97M-V": -11.4, "PBE0-D3(BJ)": -10.2, "r²SCAN-D4": -10.1, "ωB97M(2)": -12.2, "CCSD(T)": -12.5}, "spread_across_methods_in_powers_of_ten": 2.4, "in_ωB97M-V": {"set_by": "the products' parting", "ΔH_kJ_per_mol": 314, "log10_of_the_prefactor_of_exp(−ΔH/RT)_per_s": 17.2}}, "400 °C": {"log10_of_the_rate_per_s": {"ωB97M-V": -7.2, "PBE0-D3(BJ)": -6.2, "r²SCAN-D4": -6.1, "ωB97M(2)": -7.9, "CCSD(T)": -8.1}, "spread_across_methods_in_powers_of_ten": 2.0, "in_ωB97M-V": {"set_by": "the products' parting", "ΔH_kJ_per_mol": 314, "log10_of_the_prefactor_of_exp(−ΔH/RT)_per_s": 17.2}}}, "species": [{"species": "GeHBr3", "name": "tribromogermane", "formula": "HBr3Ge", "spin": "singlet", "starts_relaxed": {"by the learned potential": 16, "by DFT, until clearly higher": 3}, "in_PBE0-D3(BJ)": {"bonds_to_the_centre": [{"ligand": "H", "count": 1, "distances_Å": {"Ge–H": 1.52}, "bond_order": 0.87, "relaxed_force_constant_N_per_m": 279, "ligand's_intrinsic_charge_e": -0.06}, {"ligand": "Br", "count": 3, "distances_Å": {"Ge–Br": 2.28}, "bond_order": 0.94, "relaxed_force_constant_N_per_m": 217, "ligand's_intrinsic_charge_e": -0.21}], "angles_degrees": {"Br–Ge–Br": [109], "Br–Ge–H": [110]}, "centre's_charge_e": {"intrinsic": 0.7, "Bader": 1.57}, "dipole_moment_D": 1.13, "highest_filled_level_eV": -8.57, "orbital_gap_eV": 6.31, "zero_point_energy_kJ_per_mol": 28.6, "entropy_at_298_K_J_per_mol_K": 361, "strongest_harmonic_infrared_bands_[cm⁻¹,km/mol]": [[126, 2], [275, 5], [328, 118], [681, 143], [2182, 38]], "atoms_Å": "Ge 0.000 0.000 0.000; H 1.107 -0.836 -0.622; Br 0.681 2.167 0.200; Br -0.517 -0.812 2.067; Br -1.860 -0.076 -1.317"}}, {"species": "GeBr3", "name": "germanium tribromide", "formula": "Br3Ge", "spin": "doublet", "⟨S²⟩_in_ωB97M-V": 0.756, "starts_relaxed": {"by the learned potential": 16, "by DFT, until clearly higher": 3}, "in_PBE0-D3(BJ)": {"bonds_to_the_centre": [{"ligand": "Br", "count": 3, "distances_Å": {"Ge–Br": 2.311}, "bond_order": 0.99, "relaxed_force_constant_N_per_m": 184, "ligand's_intrinsic_charge_e": -0.19}], "angles_degrees": {"Br–Ge–Br": [109]}, "centre's_charge_e": {"intrinsic": 0.56, "Bader": 1.22}, "centre's_intrinsic_spin_population": 0.53, "dipole_moment_D": 0.86, "highest_filled_level_eV": -7.28, "orbital_gap_eV": 2.6, "zero_point_energy_kJ_per_mol": 6.8, "entropy_at_298_K_J_per_mol_K": 367, "strongest_harmonic_infrared_bands_[cm⁻¹,km/mol]": [[112, 1], [248, 4], [307, 118]], "atoms_Å": "Ge 0.000 0.000 0.000; Br -0.329 1.524 -1.706; Br 1.168 1.011 1.720; Br 1.212 -1.799 -0.799"}}, {"species": "H", "name": "hydrogen atom", "formula": "H", "smiles": "[H]", "spin": "doublet", "⟨S²⟩_in_ωB97M-V": 0.75}], "run_times": ["search over shapes, conformers and spins, with the learned potential OrbMol-v2, 2 runs (4 to 5 atoms): 18 to 29 s each on 4 vCPUs (AMD EPYC).", "PBE0-D3(BJ) relaxations and vibrations, in the DFT code, 3 runs (1 to 5 atoms): 4 to 577 s each on 4 vCPUs (AMD EPYC, Intel Xeon).", "single points in four functionals, with PBE0's charges and bond orders, in the DFT code, 3 runs (1 to 5 atoms): 7 to 103 s each on 4 vCPUs (AMD EPYC, Intel Xeon).", "CCSD(T) in a triple-zeta basis, and MP2 in a quadruple-zeta one, in the DFT code, 2 runs (4 to 5 atoms): 34 to 103 s each on 16 vCPUs (AMD EPYC).", "CCSD(T) in a triple-zeta basis, and MP2 in a quadruple-zeta one, in the DFT code (1 atoms): 2 s on 4 vCPUs (AMD EPYC).", "PBE0-D3(BJ) single points of the two unrelaxed fragments, in the DFT code (4 atoms): 13 s on 4 vCPUs (AMD EPYC)."]}